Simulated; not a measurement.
{"series": "Capture at the levels of B_Si–F_C in 4H-SiC", "what_changes": "the charge", "about": "These values are gathered from the members' own records, and the series may have further members that aren't given here. A pair of members is compared in the methods that have both. The methods disagree on it if two put it in opposite orders, each by more than any stated margin, and it's otherwise too close to tell if one is within that margin. Signs are counted likewise. A percentage is null where the mean size is within the margin. Agreement between methods doesn't show that they're right.", "quantities": [{"quantity": "the level above the valence band, in eV", "methods_and_checks": ["DFT, in supercells of 120 to 224 sites, with the screened hybrid HSE06, r²SCAN with 1/ε∞ of exact exchange (DD-r²SCAN), the middle-range hybrid HISS and plain r²SCAN. Each has its own band edges and its own curves, along the line between the two charges' minima. A small v is a vacancy. HSE06's levels passed their lab check, missing 55 measured ones, mostly in Si, Ge and GaN, by 0.13 eV on average (10% of the gap), while HISS's and r²SCAN's failed it. HSE06's differences within a host missed by 0.14 eV, nearly their own mean size, its only three in oxides were about 0.4 eV too shallow, and no gate oxide or silicon nitride was checked."], "members": [{"member": "(+2/+1)", "note": "It lies on the hexagonal site of Si and the quasi-cubic site of C. +1 is never the stable charge. Its own record has further notes.", "HSE06": 1.76, "DD-r²SCAN": 1.85, "HISS": 2.13, "r²SCAN": 1.3}, {"member": "(+1/0)", "note": "It lies on the hexagonal site of Si and the quasi-cubic site of C. +1 is never the stable charge. Its own record has further notes.", "HSE06": 1.77, "DD-r²SCAN": 1.95, "HISS": 2.17, "r²SCAN": 1.41}], "agreement": {"margin": 0.03, "all methods": {"on_each_member's_sign": {"disagree": 0}, "on_each_pair's_order": {"agree": 0, "disagree": 0}}, "DD-r²SCAN against HSE06": {"on_each_member's_sign": {"disagree": 0}, "on_each_pair's_order": {"agree": 0, "disagree": 0}, "mean_difference": 0.135, "mean_absolute_difference_as_percent_of_the_mean_size": 7.6, "mean_absolute_difference_in_changes_between_members_as_percent_of_their_mean_size": null}, "HISS against HSE06": {"on_each_member's_sign": {"disagree": 0}, "on_each_pair's_order": {"agree": 0, "disagree": 0}, "mean_difference": 0.385, "mean_absolute_difference_as_percent_of_the_mean_size": 21.8, "mean_absolute_difference_in_changes_between_members_as_percent_of_their_mean_size": null}, "r²SCAN against HSE06": {"on_each_member's_sign": {"disagree": 0}, "on_each_pair's_order": {"agree": 0, "disagree": 0}, "mean_difference": -0.41, "mean_absolute_difference_as_percent_of_the_mean_size": 23.2, "mean_absolute_difference_in_changes_between_members_as_percent_of_their_mean_size": null}}}, {"quantity": "the mean of the two charges' relaxation energies, in eV", "methods_and_checks": ["DFT, in supercells of 120 to 224 sites, with the screened hybrid HSE06, r²SCAN with 1/ε∞ of exact exchange (DD-r²SCAN), the middle-range hybrid HISS and plain r²SCAN. Each has its own band edges and its own curves, along the line between the two charges' minima. A small v is a vacancy. These missed their lab check: 20 in HSE06, mostly in GaN, were too large by 0.17 eV on average (53% of their mean), as an offset and not a factor, though changes within a host were good to 28%."], "members": [{"member": "(+2/+1)", "note": "It lies on the hexagonal site of Si and the quasi-cubic site of C. +1 is never the stable charge. Its own record has further notes.", "HSE06": 0.54, "DD-r²SCAN": 0.65, "HISS": 0.7, "r²SCAN": 0.52}, {"member": "(+1/0)", "note": "It lies on the hexagonal site of Si and the quasi-cubic site of C. +1 is never the stable charge. Its own record has further notes.", "HSE06": 1.04, "DD-r²SCAN": 1.08, "HISS": 1.19, "r²SCAN": 0.96}], "agreement": {"margin": 0.03, "all methods": {"on_each_member's_sign": {"disagree": 0}, "on_each_pair's_order": {"disagree": 0}}, "DD-r²SCAN against HSE06": {"on_each_member's_sign": {"disagree": 0}, "on_each_pair's_order": {"disagree": 0}, "mean_difference": 0.075, "mean_absolute_difference_as_percent_of_the_mean_size": 9.5, "mean_absolute_difference_in_changes_between_members_as_percent_of_their_mean_size": 14.0}, "HISS against HSE06": {"on_each_member's_sign": {"disagree": 0}, "on_each_pair's_order": {"disagree": 0}, "mean_difference": 0.155, "mean_absolute_difference_as_percent_of_the_mean_size": 19.6}, "r²SCAN against HSE06": {"on_each_member's_sign": {"disagree": 0}, "on_each_pair's_order": {"disagree": 0}, "mean_difference": -0.05, "mean_absolute_difference_as_percent_of_the_mean_size": 6.3, "mean_absolute_difference_in_changes_between_members_as_percent_of_their_mean_size": 12.0}}}, {"quantity": "the classical barrier to capturing a hole, in eV, where the level is in the gap and the curves give one under 2.5", "methods_and_checks": ["DFT, in supercells of 120 to 224 sites, with the screened hybrid HSE06, r²SCAN with 1/ε∞ of exact exchange (DD-r²SCAN), the middle-range hybrid HISS and plain r²SCAN. Each has its own band edges and its own curves, along the line between the two charges' minima. A small v is a vacancy. These missed their lab check: half of 16 in HSE06 were 0.12 to 2.3 eV where the measured activation energy is under 0.09, so a high one doesn't show that the real capture is slow."], "members": [{"member": "(+2/+1)", "note": "It lies on the hexagonal site of Si and the quasi-cubic site of C. +1 is never the stable charge. Its own record has further notes."}, {"member": "(+1/0)", "note": "It lies on the hexagonal site of Si and the quasi-cubic site of C. +1 is never the stable charge. Its own record has further notes. HSE06's, DD-r²SCAN's and r²SCAN's rest on an extended curve.", "HSE06": 0.05, "r²SCAN": 0.01}]}]}